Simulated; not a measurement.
{"formula": "Cu3Ga3Te4Se2", "space_group": "C2", "property": "point defect", "of": {"defect": "Te on Se's site", "site": ["Se", "2b", 0, 0.7478, 0.5]}, "method": {"name": "r²SCAN+rVV10 supercell at one k-point, searched from several starting structures in PBEsol, corrected for its size, and set against HSE06's band edges", "program": "VASP 6.6.1, with our DFT code for the band edges and the permittivity, and pydefect 0.10.1 for the correction", "known_error": "This sort of defect wasn't checked systematically, but donors' levels deeper than 0.1 eV were 0.4 eV from measured ones on average, and anion vacancies' 0.6 eV; formation energies were 0.5 eV off for Schottky and Frenkel pairs, nearly all in halides, and a like calculation of neutral oxygen vacancies was 0.8 eV off."}, "notes": ["Charges from +2 to −2 were calculated, in a supercell of 96 atoms whose images lie 11.7 Å apart. There, at one mean-value k-point, away from Γ, VASP relaxed 17 defect structures with PBEsol, and then, with r²SCAN+rVV10, the best at each charge that the defect held. A relaxation stops, often at its first step in the second functional, once it is predicted to gain under 4 meV more in the first or 8 meV in the second, and that gain is counted. One that runs out of steps may have up to 50 meV left. The size correction (after Kumagai and Oba) uses a static permittivity of 12.6 to 13.5 by axis. Of three sites it is on the one that is lowest at a charge of 0, by 0.07 and 0.08 eV in PBEsol. Its other charges were started only there, and on another site its levels may differ.", "An electron that might trap itself beside it wasn't sought. Only the nearest neighbours are listed, so longer bonds may be left out.", "The remaining notes are on the crystal's structure and ground state.", "r²SCAN+rVV10 puts Cu's and Ag's filled d levels too high, so such a compound's gap is typically 0.6 to 1.1 eV too narrow, and can close.", "With spin–orbit coupling a gap in r²SCAN+rVV10 is usually too narrow, so it needn't be nearer the real one than the gap without."], "caution": "The crystal's structure or ground state is in some doubt; see the notes after the results.", "values": {"host_band_gap_eV": 1.31, "stable_charges": [0], "transition_levels": [], "formation_energy_with_fermi_level_at_valence_band_top_eV": {"0": -0.09}, "formation_energy_with_fermi_level_in_mid_gap_eV": -0.09, "growth_for_these_energies": {"favours_the_defect": "most", "chemical_potentials_from_elements_at_0_K_eV": {"Te": 0.0, "Se": -0.48}, "in_equilibrium_with": ["the phases into which the crystal would decompose, in its place", "solid CuGaSe₂ from the Materials Project", "solid CuGaTe₂ from the Materials Project"]}}, "structure": {"cell": {"a": 35.382, "b": 5.875, "c": 5.86, "beta": 99.27}, "sites": [["Cu", "4c", 0.0363, 0, 0.2854], ["Cu", "4c", 0.1253, 0.5145, 0.3844], ["Cu", "4c", 0.2057, 0.5201, 0.9399], ["Ga", "4c", 0.0385, 0.498, 0.7887], ["Ga", "4c", 0.1246, 0.9961, 0.865], ["Ga", "4c", 0.2066, 0.9907, 0.4686], ["Te", "4c", 0.0812, 0.2501, 0.5629], ["Te", "4c", 0.0811, 0.7529, 0.0913], ["Te", "4c", 0.1663, 0.2633, 0.1652], ["Te", "4c", 0.2499, 0.2538, 0.7637], ["Se", "2a", 0, 0.2501, 0], ["Se", "2b", 0, 0.7478, 0.5], ["Se", "4c", 0.1649, 0.7494, 0.6637]], "relaxed_in": "r²SCAN+rVV10", "starting_structure": "a calculated one from the Materials Project"}, "ground_state": {"method": "r²SCAN+rVV10", "program": "our DFT code", "energy_above_hull_meV_per_atom": 17, "magnetic_order": "none"}, "notes_on_the_results": {"notes": ["Aligned by the mean electrostatic potential, HSE06's valence-band top lies 0.45 eV below r²SCAN+rVV10's, and its conduction-band bottom 0.22 eV above r²SCAN+rVV10's, whose gap is 0.64 eV with the supercell's settings. These values leave out spin–orbit coupling, which narrows the ground state's gap by 0.13 eV. Unless it is said below, a deep level stays put while those edges move, so its depth changes by that edge's shift.", "The defect is neutral at every Fermi level, with no level in the gap.", "At a charge of 0, it has 2 Cu at 2.56 Å and 2 Ga at 2.63 Å, where Se had 2 Cu at 2.44 Å and 2 Ga at 2.48 Å.", "These energies put the crystal 17 meV per atom above its competing phases of other formulas, which is within the functional's error, so it is taken as level with them, which narrows the chemical potentials' range or fixes them.", "When neutral it costs about nothing, so it mixes freely with the host.", "The remaining notes are on the crystal's structure and ground state.", "The ground state's band edges weren't searched for again with spin–orbit coupling, so its gap with that may be too wide."]}, "run_times": {"this_property": ["Our DFT code, r²SCAN single point (24 atoms, 20 k-points): 29 s on 4 vCPUs (AMD EPYC 9R45).", "Our DFT code, r²SCAN single point (24 atoms, 80 k-points): 26 s on 16 vCPUs (AMD EPYC).", "Our DFT code, r²SCAN single point with band energies, 3 runs (24 atoms): from 54 s (35 k-points, bands at 4 k-points) to 5.1 min (42 k-points, bands at 62 k-points) on 4 vCPUs (Intel Xeon), summing to 7.1 min.", "Our DFT code, HSE06 single point with band energies (24 atoms, 25 k-points, bands at 1 k-point): 7.7 min on 32 vCPUs (Intel Xeon).", "Our DFT code, r²SCAN DFPT Γ-point phonons, permittivity and Born charges with their ground state (24 atoms, 80 k-points, further k-points of its own for the field's response): 12 min on 16 vCPUs (AMD EPYC).", "pydefect, finite-size charge corrections, 12 runs: 2 to 4 s each on 4 vCPUs (Intel Xeon), summing to 30 s.", "Its runs, timed or not, include those on the perfect crystal, and any on an element, but not those behind its hull of competing phases."]}}